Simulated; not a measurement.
{"film": "amorphous In–Ga–Zn oxide (In:Ga:Zn = 2:1:3)", "defect": "one added H", "series": "Added H atoms in amorphous In–Ga–Zn oxide (In:Ga:Zn = 2:1:3), from site to site", "method": "Plane-wave PAW DFT in our DFT code, at the one k-point (¼, ¼, ¼) and at the film's own fixed lattice. r²SCAN found the structures, with the middle of a smooth cutoff at 330 eV in the searches and then at 540 eV. HSE06, DD-PBE0 and HISS are single points at those structures, at 510 eV. DD-PBE0 has 1/ε∞ = 0.26 of exact exchange, by the film's calculated ε∞, and HISS is a double range-separated hybrid. An even number of electrons was relaxed without spin, and then tested for a lower magnetic state in r²SCAN, but in the hybrids only at saddles with a narrow gap. \"HSE06, relaxed\" is no single point, but has each structure converged again in HSE06. At each charge DFT relaxed starting structures about the site, and for a full shell that stayed there a learned potential proposed more. The lowest form at the site was taken, which needn't be the lowest in the cell. Where hops were searched, it then settled, step by step, into any lower minimum that it reaches with its electrons kept, either over less than 0.2 eV or, if that minimum is no hop away, by a way no higher than its lowest hop. Values are for the settled form unless they say otherwise. H was searched throughout one sphere, of radius 3.5 Å about an O, so its forms lie at different places. At +1 it's a hydroxyl. At −1 it was searched as H⁻ on metal, and separately as a hydroxyl beside two electrons that metals trap within 4.2 Å of the H, and a level takes the lower of those in each method unless it says otherwise. That second search mostly began by drawing two metals together as the O between them made way. It had no learned potential, hops or settling, so how fast its form arises is unknown, and charge 0 wasn't started from it. A hop moves an O or H by over 1.5 Å to another site, or changes what an H is bonded to. It keeps any trapped electrons at every minimum and saddle on its way, and in r²SCAN has a barrier back of at least 0.15 eV. Its barrier is r²SCAN's highest saddle over the start, with no zero-point energy or correction for images. Where it has several, those within 0.1 eV of that one were tested too, and some lower ones, as where its prefactor is large. Its rate adds the waiting time over any of them that lengthens the wait by a quarter or more in some method. An untested one may still be the slowest. A rate is along that one way, and counts no time in any minimum but the start. A hop's end may fall further. A single hop may be undone, so these aren't the activation energies of diffusion. Climbing-image nudged elastic bands (NEBs) ran towards the likeliest neighbouring minima. A saddle was sought at each hump, and any that converged was relaxed down both sides, until saddles, or NEBs with no hump, joined the two ends, or a few rounds had run. The lowest hops found are given, with each sort of end in turn. Rates are from harmonic transition-state theory with quantum modes and no thermal expansion, times Skodje and Truhlar's tunnelling factor for a parabolic barrier. A prefactor is one saddle's rate divided by exp(−barrier/kT), so it includes the zero-point energy, which the barrier leaves out. Every method's rate has r²SCAN's prefactor, in which any other mode within 15 cm⁻¹ of zero counts as 15. The modes are the whole cell's, at the lower cutoff. Structures and charges are r²SCAN's. In, Ga and Zn count as bonded to O within 2.65, 2.35 and 2.5 Å, and to H within 2.45, 2.2 and 2.25. A bond to O is broken or made if it passes that by 0.15 Å on both sides. Coordinates are in Å from the O, the vacant site, the H or the middle of two H.", "film's_making": "The film is modelled by 7 cubic, periodic and stoichiometric cells of 162 atoms, with no surface and no hydrogen of their own. A learned potential cooled each from a melt, at 10 K/ps from 1,900 to 700 K, at no pressure. 3 more of this film's cells were dropped for beginning to crystallise. r²SCAN relaxed the cells to zero pressure, though a cube keeps a shear stress of about 1 GPa, and aged them: it put a vacancy (neutral, and +2) or a proton at each O, or a hydride beside each metal atom, relaxed, undid that and relaxed again, and kept any form that was over 0.04 eV lower with no O–O or metal–metal bond. A wider search can still find lower ones. A sputtered or ALD film isn't made so, and its structure may differ.", "known_errors": "At 34 sites r²SCAN's search was repeated with twice the effort and another seed. Of their 50 lowest barriers, 37 stayed within 0.05 eV. The rest moved by a median of 24%, and three several-fold, mostly as the defect began in another form. At the full cutoff and with opposite finite differences, 12 hops' r²SCAN prefactors moved by 0.08 of a decade (root mean square; 20%), but the harmonic approximation itself wasn't tested. Converged again in cells eight times as large, in r²SCAN at the lower cutoff, 61 barriers moved by 0.10 eV (root mean square; 12% of their mean), and most where the defect rearranges the film widely. Nine more had saddles whose filled level lay over r²SCAN's conduction edge or within 0.3 eV of it, and at least four of those ionised. Even with their electrons kept at the defect, the nine fell by 25% on average (17% in HSE06 at those structures), and two by over 75%. At the same structures, 31 r²SCAN barriers differed in VASP by 0.05 eV (root mean square; 6%). Against the RPA at the same structures, 36 barriers of defects with H were on average 12% lower in r²SCAN, and 7 to 8% in HSE06 and DD-PBE0, while HISS's scattered by 12%. For 24 of bare vacancies, the root mean square difference was 5% in HSE06 and DD-PBE0, 10% in r²SCAN and 14% in HISS. ", "lab_check": "We found no measurement of single hops in a film, or of H⁻'s, so only H⁺'s long-range diffusion was tested. For H⁺ in crystalline In₂O₃, HSE06's diffusivity at 450 °C was 6 times the measured one, within our bar of 30 times, but its activation energy was 44% (0.21 eV) too high, which misses our bar of 25%. In amorphous InGaZnO₄, HSE06's diffusivity (a geometric mean of eight cells) was off from four measured ones by a factor of 12 (from the logarithms' root mean square), within the bar of 30, being about 12 times too low at 100 °C and 19 times too high at 400. Its activation energy was 54% (0.44 eV) over the slope through those four, which misses the bar of 25%, and the other methods' were 46 to 68% over. The search was widened after the first comparison, in which HSE06 had a factor of 14 and 61%. The four are from one study, by way of a later paper's figure, of films rich in H whose ratio we took to be 1:1:1, and don't lie on one line: deuterium's slope up to 200 °C is 0.89 eV, and H's from 300 °C is 1.29. In crystalline ZnO, where we set no bar as measured slopes disagree, HSE06's diffusivity at 300 °C was about 85 times two measured ones, which traps may lower. Models of films' anneals and transistors' drift that were built on like calculations have missed their tests against measurements.", "cell": {"atoms": "In24 Ga12 Zn36 O90", "side_Å": 12.63, "film's_density_g/cm³": 6.06}, "site": "cell 4, site 117, an O that was chosen at random, apart from its cell's others", "charges": [{"charge": "+1", "start": {"hydrogen_is": "a hydroxyl", "hydrogen": [{"nearest_O_Å": 0.986, "next_O_Å": 1.89, "between_those_O_Å": 2.82, "nearest_O's_metals": "Zn at 1.97 Å (4 O), Zn at 1.97 Å (4 O), Zn at 2.10 Å (4 O)", "Bader_charge_e": 0.62}]}, "search": "17 relaxations at neighbouring places, 27 NEBs and 22 saddles", "hops": [{"hop": "the proton moves to another O", "saddles_on_the_way": 1, "H_moves_Å": [2.1], "film's_change": {"furthest_move": "O by 0.30 Å"}, "saddle": {"its_unstable_mode_moves_most": "H", "hydrogen": [{"nearest_O_Å": 1.216, "next_O_Å": 1.28, "between_those_O_Å": 2.39, "nearest_O's_metals": "Zn at 1.92 Å (4 O), Zn at 1.96 Å (4 O), Zn at 2.02 Å (4 O)", "Bader_charge_e": 0.61}], "atoms_within_3.5_Å_of_the_moving_H_xyz": "H 0.00 0.00 0.00; O -1.03 -0.64 0.14; O 0.69 0.78 -0.76; Zn -0.62 -0.31 -1.82; Zn -2.12 0.88 0.57; O -1.09 2.41 1.37; O 1.23 -2.27 1.61; Zn 0.74 2.81 -0.96; Zn -1.96 -2.32 0.53; O 2.04 0.94 2.12; Zn 0.75 2.33 1.92; In 2.56 0.58 -1.86; In 2.82 -0.89 1.34; O 3.09 -1.07 -0.73", "imaginary_wavenumber_cm⁻¹": 1281}, "end": {"hydrogen_is": "a hydroxyl", "hydrogen": [{"nearest_O_Å": 0.97, "next_O_Å": 2.36, "between_those_O_Å": 3.18, "nearest_O's_metals": "Zn at 2.05 Å (4 O), Zn at 2.10 Å (4 O), In at 2.22 Å (6 O)", "Bader_charge_e": 0.58}]}, "end_over_the_start_eV": {"r²SCAN": 0.05, "HSE06": 0.06, "DD-PBE0": 0.05, "HISS": 0.0, "HSE06, relaxed": 0.06}, "barrier_eV": {"r²SCAN": 0.76, "HSE06": 0.78, "DD-PBE0": 0.79, "HISS": 0.89, "HSE06, relaxed": 0.78}, "barrier's_range_across_methods": {"eV": 0.13, "percent_of_their_mean": 16}, "zero-point_change_eV": -0.15, "rates": {"100 °C": {"prefactor_THz": 1700.0, "log10_of_the_rate_per_second": {"r²SCAN": 5.0, "HSE06": 4.7, "DD-PBE0": 4.5, "HISS": 3.2, "HSE06, relaxed": 4.7}, "range_in_decades": 1.8, "H's_rate_over_D's": 7.7}, "250 °C": {"prefactor_THz": 280.0, "log10_of_the_rate_per_second": {"r²SCAN": 7.1, "HSE06": 6.9, "DD-PBE0": 6.8, "HISS": 5.9, "HSE06, relaxed": 6.9}, "range_in_decades": 1.3, "H's_rate_over_D's": 3.5}, "400 °C": {"prefactor_THz": 120.0, "log10_of_the_rate_per_second": {"r²SCAN": 8.4, "HSE06": 8.2, "DD-PBE0": 8.2, "HISS": 7.4, "HSE06, relaxed": 8.2}, "range_in_decades": 1.0, "H's_rate_over_D's": 2.6}}}, {"hop": "the proton moves to another O", "saddles_on_the_way": 3, "at_the_highest": "H turns on its O", "H_moves_Å": [3.48], "film's_change": {"furthest_move": "Zn by 1.05 Å", "move_over_0.5_Å": "2 Zn and 3 O", "bonds_broken": "1 In–O and 4 Zn–O", "bonds_made": "1 In–O and 4 Zn–O"}, "saddle": {"its_unstable_mode_moves_most": "H", "hydrogen": [{"nearest_O_Å": 0.977, "next_O_Å": 2.01, "between_those_O_Å": 2.93, "nearest_O's_metals": "Zn at 1.94 Å (4 O), Zn at 1.95 Å (4 O), Zn at 2.41 Å (4 O)", "Bader_charge_e": 0.58}], "atoms_within_3.5_Å_of_the_moving_H_xyz": "H 0.00 0.00 0.00; O -0.32 0.43 0.82; Zn 0.78 1.54 -1.02; O 0.50 -0.12 -1.94; Zn -1.28 -1.11 1.49; Zn -0.92 2.21 1.34; O 2.18 -1.98 -0.16; O -2.58 -1.45 0.11; O -0.02 -2.60 1.71; O 1.88 2.53 0.08; Zn -0.95 0.80 -3.02; Ga 1.79 -2.28 1.60; In -1.84 -2.17 -1.77; O -0.53 2.56 -2.15; O 2.23 -0.73 2.44; O -2.66 0.05 -2.26", "imaginary_wavenumber_cm⁻¹": 223}, "end": {"hydrogen_is": "a hydroxyl", "hydrogen": [{"nearest_O_Å": 0.981, "next_O_Å": 1.92, "between_those_O_Å": 2.8, "nearest_O's_metals": "Zn at 2.04 Å (4 O), Zn at 2.08 Å (4 O), In at 2.45 Å (6 O)", "Bader_charge_e": 0.58}]}, "end_over_the_start_eV": {"r²SCAN": 0.09, "HSE06": 0.12, "DD-PBE0": 0.12, "HISS": 0.11, "HSE06, relaxed": 0.12}, "barrier_eV": {"r²SCAN": 0.93, "HSE06": 0.97, "DD-PBE0": 0.97, "HISS": 0.97, "HSE06, relaxed": 0.97}, "barrier's_range_across_methods": {"eV": 0.04, "percent_of_their_mean": 4}, "zero-point_change_eV": -0.03, "other_saddles_that_slow_it": [{"over_r²SCAN's_highest_eV": {"r²SCAN": 0.0, "HSE06": 0.0, "DD-PBE0": 0.01, "HISS": 0.1}, "imaginary_wavenumber_cm⁻¹": 649, "zero-point_change_eV": -0.1, "prefactor_THz": {"100 °C": 12.0, "250 °C": 4.4, "400 °C": 2.6}}], "rates": {"100 °C": {"prefactor_THz": 22.0, "log10_of_the_rate_per_second": {"r²SCAN": 0.4, "HSE06": -0.3, "DD-PBE0": -0.4, "HISS": -1.3, "HSE06, relaxed": -0.3}, "range_in_decades": 1.7, "H's_rate_over_D's": 2.7}, "250 °C": {"prefactor_THz": 22.0, "log10_of_the_rate_per_second": {"r²SCAN": 3.6, "HSE06": 3.2, "DD-PBE0": 3.1, "HISS": 2.4, "HSE06, relaxed": 3.2}, "range_in_decades": 1.3, "H's_rate_over_D's": 2.2}, "400 °C": {"prefactor_THz": 22.0, "log10_of_the_rate_per_second": {"r²SCAN": 5.4, "HSE06": 5.1, "DD-PBE0": 5.0, "HISS": 4.4, "HSE06, relaxed": 5.1}, "range_in_decades": 1.0, "H's_rate_over_D's": 2.0}}, "notes": ["Its rates, and H's over D's (in r²SCAN), count the other saddle given too, while the barrier and the prefactor beside them are those of r²SCAN's highest alone. A height over it is from single points at both saddles, as the search left them, with spin tested only at a narrow gap. Relaxed HSE06 takes HSE06's."]}, {"hop": "the proton moves to another O", "saddles_on_the_way": 2, "H_moves_Å": [2.99], "film's_change": {"furthest_move": "O by 0.52 Å", "move_over_0.5_Å": "1 O", "bonds_broken": "1 Zn–O", "bonds_made": "2 Zn–O"}, "saddle": {"its_unstable_mode_moves_most": "H", "hydrogen": [{"nearest_O_Å": 1.248, "next_O_Å": 1.25, "between_those_O_Å": 2.45, "nearest_O's_metals": "Zn at 1.92 Å (4 O), Zn at 1.99 Å (4 O), Zn at 2.05 Å (4 O)", "Bader_charge_e": 0.6}], "atoms_within_3.5_Å_of_the_moving_H_xyz": "H 0.00 0.00 0.00; O -0.40 0.52 1.06; O 0.44 -0.04 -1.17; Zn 0.66 1.78 -0.16; Zn -1.14 -0.97 2.01; Zn -0.97 0.90 -2.33; O 2.21 -1.90 0.47; In -1.88 -2.12 -1.11; O -0.53 2.65 -1.48; O -2.61 -1.45 0.79; O -2.67 0.11 -1.59; Zn -0.99 2.18 1.99; In 2.18 -0.36 -2.43; O 1.95 2.66 0.81; O 0.00 -2.55 2.24", "imaginary_wavenumber_cm⁻¹": 1265}, "end": {"hydrogen_is": "a hydroxyl", "hydrogen": [{"nearest_O_Å": 0.987, "next_O_Å": 1.77, "between_those_O_Å": 2.71, "nearest_O's_metals": "Zn at 2.04 Å (4 O), In at 2.12 Å (5 O), Zn at 2.46 Å (5 O)", "Bader_charge_e": 0.61}]}, "end_over_the_start_eV": {"r²SCAN": 0.34, "HSE06": 0.37, "DD-PBE0": 0.36, "HISS": 0.35}, "barrier_eV": {"r²SCAN": 1.29, "HSE06": 1.4, "DD-PBE0": 1.42, "HISS": 1.54, "HSE06, relaxed": 1.4}, "barrier's_range_across_methods": {"eV": 0.24, "percent_of_their_mean": 17}, "zero-point_change_eV": -0.17, "rates": {"100 °C": {"prefactor_THz": 5100.0, "log10_of_the_rate_per_second": {"r²SCAN": -1.8, "HSE06": -3.3, "DD-PBE0": -3.4, "HISS": -5.1, "HSE06, relaxed": -3.3}, "range_in_decades": 3.3, "H's_rate_over_D's": 8.2}, "250 °C": {"prefactor_THz": 770.0, "log10_of_the_rate_per_second": {"r²SCAN": 2.4, "HSE06": 1.4, "DD-PBE0": 1.2, "HISS": 0.1, "HSE06, relaxed": 1.4}, "range_in_decades": 2.3, "H's_rate_over_D's": 3.7}, "400 °C": {"prefactor_THz": 330.0, "log10_of_the_rate_per_second": {"r²SCAN": 4.8, "HSE06": 4.0, "DD-PBE0": 3.9, "HISS": 3.0, "HSE06, relaxed": 4.0}, "range_in_decades": 1.8, "H's_rate_over_D's": 2.7}}, "notes": ["At the end, relaxing in HSE06 led to another structure, with a move of 0.7 Å, so that has no value."]}]}, {"charge": "−1", "start": {"hydrogen_is": "H on metal", "hydrogen": [{"nearest_O_Å": 2.661, "its_metals": "Zn at 1.68 Å (3 O), Zn at 1.86 Å (4 O)", "Bader_charge_e": -0.44}]}, "search": "22 relaxations at neighbouring places, 22 NEBs and 24 saddles", "ionising": "It can give electrons to the conduction band, as it becomes a hydroxyl. In r²SCAN the lowest such way found has its top 1.29 eV over the start. That is only an upper bound, and has no rate, since the band lies well over its true edge at this k-point.", "hops": [{"hop": "H moves among the metals", "saddles_on_the_way": 2, "H_moves_Å": [2.09], "film's_change": {"furthest_move": "Zn by 1.59 Å", "move_over_0.5_Å": "1 Zn and 2 O", "bonds_broken": "1 Ga–O and 2 Zn–O", "bonds_made": "3 Zn–O"}, "saddle": {"its_unstable_mode_moves_most": "H", "hydrogen": [{"nearest_O_Å": 2.417, "its_metals": "Zn at 1.71 Å (4 O), Zn at 2.21 Å (5 O)", "Bader_charge_e": -0.44}], "atoms_within_3.5_Å_of_the_moving_H_xyz": "H 0.00 0.00 0.00; Zn 0.70 -1.54 0.19; Zn 0.03 -0.09 2.21; Zn -2.20 -0.66 0.08; O -1.03 -1.91 1.07; O -1.20 1.48 1.49; O 2.64 -0.67 0.45; O 1.09 -1.97 -1.61; O 2.13 1.48 -1.11; Ga 2.54 1.19 0.69; Zn 0.54 2.62 -1.24; O 1.45 1.33 2.20; O -3.05 0.84 -0.85; In 2.64 -0.53 -1.90; O -1.27 2.71 -1.80", "imaginary_wavenumber_cm⁻¹": 251}, "end": {"hydrogen_is": "H on metal", "hydrogen": [{"nearest_O_Å": 2.427, "its_metals": "Zn at 1.63 Å (4 O), Zn at 1.70 Å (4 O)", "Bader_charge_e": -0.41}]}, "end_over_the_start_eV": {"r²SCAN": 0.57, "HSE06": 0.52, "DD-PBE0": 0.51, "HISS": 0.43, "HSE06, relaxed": 0.51}, "barrier_eV": {"r²SCAN": 0.73, "HSE06": 0.69, "DD-PBE0": 0.69, "HISS": 0.68, "HSE06, relaxed": 0.68}, "barrier's_range_across_methods": {"eV": 0.05, "percent_of_their_mean": 8}, "zero-point_change_eV": -0.01, "rates": {"100 °C": {"prefactor_THz": 9.1, "log10_of_the_rate_per_second": {"r²SCAN": 3.1, "HSE06": 3.6, "DD-PBE0": 3.7, "HISS": 3.8, "HSE06, relaxed": 3.7}, "range_in_decades": 0.7, "H's_rate_over_D's": 1.3}, "250 °C": {"prefactor_THz": 9.0, "log10_of_the_rate_per_second": {"r²SCAN": 5.9, "HSE06": 6.3, "DD-PBE0": 6.3, "HISS": 6.4, "HSE06, relaxed": 6.4}, "range_in_decades": 0.5, "H's_rate_over_D's": 1.3}, "400 °C": {"prefactor_THz": 9.0, "log10_of_the_rate_per_second": {"r²SCAN": 7.5, "HSE06": 7.8, "DD-PBE0": 7.8, "HISS": 7.9, "HSE06, relaxed": 7.8}, "range_in_decades": 0.4, "H's_rate_over_D's": 1.2}}}, {"hop": "H moves among the metals", "saddles_on_the_way": 3, "H_moves_Å": [3.81], "film's_change": {"furthest_move": "Zn by 1.76 Å", "move_over_0.5_Å": "2 Zn, 1 In and 2 O", "bonds_broken": "3 In–O and 2 Zn–O", "bonds_made": "1 In–O and 5 Zn–O"}, "saddle": {"its_unstable_mode_moves_most": "H", "hydrogen": [{"nearest_O_Å": 2.332, "its_metals": "Zn at 1.56 Å (4 O), In at 1.71 Å (5 O)", "Bader_charge_e": -0.4}], "atoms_within_3.5_Å_of_the_moving_H_xyz": "H 0.00 0.00 0.00; Zn 1.19 0.13 -1.00; In -1.61 0.11 0.56; O 2.06 0.59 0.92; O -0.46 -1.42 1.86; O -0.28 0.03 -2.45; O -0.81 1.61 2.01; In 0.82 0.26 2.66; O -2.27 -1.74 -0.56; O 2.68 -1.18 -0.83; O -2.62 1.40 -0.77; Zn -1.47 -1.45 -2.33; Zn -1.29 1.67 -2.32; O 2.01 1.46 -2.20", "imaginary_wavenumber_cm⁻¹": 382}, "end": {"hydrogen_is": "H on metal", "hydrogen": [{"nearest_O_Å": 2.459, "its_metals": "Zn at 1.69 Å (4 O), In at 1.81 Å (5 O)", "Bader_charge_e": -0.41}]}, "end_over_the_start_eV": {"r²SCAN": 0.73, "HSE06": 0.67, "DD-PBE0": 0.67, "HISS": 0.78, "HSE06, relaxed": 0.66}, "barrier_eV": {"r²SCAN": 1.05, "HSE06": 1.0, "DD-PBE0": 1.01, "HISS": 1.07, "HSE06, relaxed": 1.0}, "barrier's_range_across_methods": {"eV": 0.07, "percent_of_their_mean": 7}, "zero-point_change_eV": 0.01, "other_saddles_that_slow_it": [{"over_r²SCAN's_highest_eV": {"r²SCAN": -0.09, "HSE06": -0.03, "DD-PBE0": -0.04, "HISS": -0.01}, "imaginary_wavenumber_cm⁻¹": 113, "zero-point_change_eV": -0.01, "prefactor_THz": {"100 °C": 7.8, "250 °C": 8.0, "400 °C": 8.1}}], "rates": {"100 °C": {"prefactor_THz": 35.0, "log10_of_the_rate_per_second": {"r²SCAN": -0.7, "HSE06": -0.4, "DD-PBE0": -0.5, "HISS": -1.5, "HSE06, relaxed": -0.4}, "range_in_decades": 1.1, "H's_rate_over_D's": 0.9}, "250 °C": {"prefactor_THz": 48.0, "log10_of_the_rate_per_second": {"r²SCAN": 3.3, "HSE06": 3.4, "DD-PBE0": 3.4, "HISS": 2.6, "HSE06, relaxed": 3.5}, "range_in_decades": 0.8, "H's_rate_over_D's": 1.0}, "400 °C": {"prefactor_THz": 58.0, "log10_of_the_rate_per_second": {"r²SCAN": 5.5, "HSE06": 5.6, "DD-PBE0": 5.5, "HISS": 4.9, "HSE06, relaxed": 5.6}, "range_in_decades": 0.6, "H's_rate_over_D's": 1.1}}, "notes": ["Its rates, and H's over D's (in r²SCAN), count the other saddle given too, while the barrier and the prefactor beside them are those of r²SCAN's highest alone. A height over it is from single points at both saddles, as the search left them, with spin tested only at a narrow gap. Relaxed HSE06 takes HSE06's."]}]}], "note_on_the_runs": "A run of rough relaxations has up to four, with the time of all and the steps of the longest.", "run_times": ["rough r²SCAN relaxations of a search, in our DFT code, 11 runs (163 atoms): 124 to 2,025 s each on 4 vCPUs (AMD EPYC, Intel Xeon).", "rough r²SCAN bands, with their saddles and descents, in our DFT code, 32 runs (163 atoms): 187 to 3,619 s each on 8 vCPUs (AMD EPYC, Intel Xeon).", "rough r²SCAN bands, with their saddles and descents, in our DFT code, 17 runs (163 atoms): 120 to 2,027 s each on 4 vCPUs (AMD EPYC, Intel Xeon).", "r²SCAN saddle search and single point, in our DFT code, 6 runs (163 atoms): 178 to 1,295 s each on 8 vCPUs (AMD EPYC, Intel Xeon).", "single points in HSE06, DD-PBE0, HISS, with the search for lower states, in our DFT code, 9 runs (163 atoms): 608 to 2,371 s each on 16 vCPUs (AMD EPYC, Intel Xeon).", "HSE06 saddle search and single point, in our DFT code, 4 runs (163 atoms): 621 to 1,607 s each on 16 vCPUs (AMD EPYC, Intel Xeon).", "r²SCAN relaxation and single point, in our DFT code, 5 runs (163 atoms): 157 to 451 s each on 8 vCPUs (AMD EPYC, Intel Xeon).", "HSE06 relaxation and single point, in our DFT code, 5 runs (163 atoms): 383 to 1,170 s each on 16 vCPUs (AMD EPYC, Intel Xeon).", "the whole cell's rough r²SCAN force constants, by finite differences, in our DFT code, 7 runs (163 atoms): 10,104 to 35,325 s each on 4 vCPUs (AMD EPYC, Intel Xeon).", "HSE06 saddle search and single point, in our DFT code (163 atoms): 30 s on one H100.", "single points in HSE06, DD-PBE0, HISS, with the search for lower states, in our DFT code (163 atoms): 43 s on one H100.", "the whole cell's rough r²SCAN force constants, by finite differences, in our DFT code, 2 runs (163 atoms): 189 to 194 s each on one H100.", "single points in r²SCAN, HSE06, DD-PBE0, HISS, with the search for lower states, in our DFT code, 4 runs (163 atoms): 46 to 54 s each on one H100."]}